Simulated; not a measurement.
{"formula": "HfRu2RhB", "space_group": "P4/mmm", "property": "Bader charges", "method": {"name": "r²SCAN, with Bader's analysis of the density", "program": "our DFT code", "known_error": "In our tests on over 100 crystals, our DFT code's and VASP's mean charges of an element differed by 0.01 e in the median, and by about 0.3 e at most, in perchlorates, where our DFT code's match a calculation with all the electrons."}, "notes": ["A Bader charge is not an oxidation state: in a salt it's usually smaller, and in an alloy it also counts how the atoms share the space.", "Our own script averages the atoms' charges, and gives any maximum of the density on a bond between two like atoms of a non-metal or metalloid to those atoms.", "Electrons between the atoms, as in an electride, count as an atom's unless the density has a maximum there.", "The values leave out spin–orbit coupling."], "values": {"mean_charges_e": {"Hf": 1.83, "Ru": -0.5, "Rh": -0.67, "B": -0.16}, "mean_basin_volumes_Å3": {"Hf": 12.7, "Ru": 16.5, "Rh": 16.5, "B": 6.1}}, "structure": {"cell": {"a": 4.109, "c": 4.047}, "sites": [["Hf", "1a", 0, 0, 0], ["Ru", "2e", 0, 0.5, 0.5], ["Rh", "1c", 0.5, 0.5, 0], ["B", "1d", 0.5, 0.5, 0.5]], "relaxed_in": "r²SCAN", "starting_structure": "a calculated one from the Alexandria database"}, "ground_state": {"method": "r²SCAN", "program": "our DFT code", "energy_above_hull_meV_per_atom": 25, "magnetic_order": "none"}, "run_times": {"this_property": ["Our DFT code, r²SCAN single point with Bader charges (5 atoms, 1,296 k-points): 21 s on 4 vCPUs (AMD EPYC)."]}}